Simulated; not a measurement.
{"formula": "Cu2ZnGeTe4", "space_group": "I-4", "property": "point defect", "of": {"defect": "Ni on Zn's site"}, "method": {"name": "r²SCAN+rVV10 supercell at one k-point, searched from several starting structures in PBEsol, corrected for its size, and set against HSE06's band edges", "program": "VASP 6.6.1, with our DFT code for the band edges and the permittivity, and pydefect 0.10.1 for the correction", "known_error": "Twenty-nine levels of Ti to Cu, nearly all in tetrahedral semiconductors, were 0.2 eV from measured ones on average, but both in gaps of over 3.5 eV were 0.8 too high; formation energies were 0.5 eV off for Schottky and Frenkel pairs, nearly all in halides, and a like calculation of neutral oxygen vacancies was 0.8 eV off; those tests had no host whose gap r²SCAN closes."}, "notes": ["Where Ni has a partly filled d or f shell, its levels are less sure, since r²SCAN misplaces such a shell.", "The remaining notes are on the crystal's structure and ground state.", "r²SCAN+rVV10 puts Cu's and Ag's filled d levels too high, so such a compound's gap is typically 0.6 to 1.1 eV too narrow, and can close."], "caution": "Some of these results are doubtful; see the notes after them.", "values": {"host_band_gap_eV": 0.55, "stable_charges": [0, -1], "transition_levels": [{"charges": "0/-1", "above_valence_band_eV": 0.54, "below_conduction_band_eV": 0.01}], "formation_energy_with_fermi_level_at_valence_band_top_eV": {"+1": 0.69, "0": 0.41, "-1": 0.95, "-2": 1.94}, "formation_energy_with_fermi_level_in_mid_gap_eV": 0.41, "growth_for_these_energies": {"favours_the_defect": "most", "chemical_potentials_from_elements_at_0_K_eV": {"Ni": -0.53, "Zn": -0.97}, "in_equilibrium_with": ["the phases into which the crystal would decompose, in its place", "solid Cu₃GeTe₄ (structure by analogy)", "solid NiGe from the Materials Project", "solid NiTe₂ from the Materials Project"]}, "unpaired_electrons": {"0": 2, "-1": 1}}, "structure": {"cell": {"a": 5.991, "c": 11.923}, "sites": [["Cu", "2a", 0, 0, 0], ["Cu", "2c", 0, 0.5, 0.25], ["Zn", "2b", 0, 0, 0.5], ["Ge", "2d", 0, 0.5, 0.75], ["Te", "8g", 0.239, 0.2491, 0.1236]], "relaxed_in": "r²SCAN+rVV10", "starting_structure": "a calculated one from the Materials Project"}, "ground_state": {"method": "r²SCAN+rVV10", "program": "our DFT code", "energy_above_hull_meV_per_atom": 11, "magnetic_order": "none"}, "notes_on_the_results": {"notes": ["Charges from +2 to −2 were calculated, in a supercell of 48 atoms whose images lie 11.2 Å apart. There, at one mean-value k-point, away from Γ, VASP relaxed 23 defect structures with PBEsol, and then, with r²SCAN+rVV10, the best at each charge that the defect held. A relaxation stops, often at its first step in the second functional, once it is predicted to gain under 4 meV more in the first or 8 meV in the second, and that gain is counted. One that runs out of steps may have up to 50 meV left. The size correction (after Kumagai and Oba) uses a static permittivity of 14.5 to 14.8 by axis, from our DFT code's perturbation theory with r²SCAN. That functional gives this crystal a direct gap of only 0.22 eV, so the permittivity is a rough one, from a coarse k-mesh that avoids the points of high symmetry.", "Aligned by the mean electrostatic potential, HSE06's valence-band top lies 0.38 eV below r²SCAN+rVV10's, and its conduction-band bottom 0.12 eV above r²SCAN+rVV10's, whose gap is 0.05 eV with the supercell's settings. Since its bands meet or nearly do, r²SCAN+rVV10's edges needn't be the same states as HSE06's, so whatever rests on them is rough. Spin–orbit coupling is left out, and may narrow that gap by up to a few tenths of an eV. Unless it is said below, a deep level stays put while those edges move, so its depth changes by that edge's shift.", "No positive state was found to be stable in the gap (though the crossing (+1/0) lies only 0.28 eV inside the valence band).", "At a charge of 0, with two unpaired electrons and 55% of the atoms' spin on one Ni, it has 4 Te at 2.50 Å, where Zn had 4 Te at 2.62 Å. At a charge of −1, with one unpaired electron and 65% of the atoms' spin on one Ni, it has 4 Te at 2.47 Å, where Zn had 4 Te at 2.62 Å.", "These energies put the crystal 11 meV per atom above its competing phases of other formulas, which is within the functional's error, so it is taken as level with them, which narrows the chemical potentials' range or fixes them.", "At a charge of +1 and −2, where it isn't stable, the last carriers may be the band's own, which only so small a cell holds near the defect. The level (0/−1) lies inside r²SCAN's own conduction band, and would leave the gap if it moved with that edge to HSE06's. The level (0/−1) lies so near the conduction-band bottom that the charge −1 may not be stable. An electron that might trap itself beside it wasn't sought. Only the nearest neighbours are listed, so longer bonds may be left out."]}, "run_times": {"this_property": ["Our DFT code, r²SCAN single point, 2 runs (8 atoms): 10 s (4×4×4 k-mesh) and 24 s (432 k-points) on 4 vCPUs (AMD EPYC).", "Our DFT code, r²SCAN single point with band energies (8 atoms, 200 k-points, bands at 162 k-points): 18 s on 16 vCPUs (AMD EPYC).", "Our DFT code, r²SCAN single point with band energies, 3 runs (8 atoms): from 11 s (5×5×5 k-mesh, bands at 4 k-points) to 15 s (200 k-points, bands at 3 k-points) on 4 vCPUs (AMD EPYC), summing to 41 s.", "Our DFT code, HSE06 single point with band energies, 2 runs (8 atoms, 75 k-points, bands at 3 k-points): 68 to 72 s each on 16 vCPUs (AMD EPYC).", "Our DFT code, HSE06 single point (8 atoms, 75 k-points): 43 s on 16 vCPUs (AMD EPYC).", "Our DFT code, r²SCAN DFPT permittivity and Born charges with their ground state (8 atoms, 4×4×4 k-mesh): 3.2 min on 16 vCPUs (AMD EPYC).", "Our DFT code, r²SCAN DFPT Γ-point phonons with their ground state (8 atoms, 4×4×4 k-mesh): 11 min on 16 vCPUs (AMD EPYC).", "pydefect, finite-size charge corrections, 25 runs: 2 to 3 s each on 4 vCPUs, summing to 52 s.", "Its runs, timed or not, include those on the perfect crystal, and any on an element, but not those behind its hull of competing phases."]}}